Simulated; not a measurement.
{"formula": "Hf6CoTe2", "space_group": "P-62m", "property": "phonon-limited electrical resistivity", "method": {"name": "An attempt at harmonic phonons and their coupling to each spin's electrons by linear response in PBEsol, without spin–orbit coupling", "program": "dft", "known_error": "It leaves out magnons and disorder of the spins, and in our tests it gave 0.24 to 0.79 times the measured resistivities of seven magnets that are ordered at 300 K, and Fe's current a polarisation of 21%, against 77% measured in a film (arXiv:2412.20531)."}, "notes": ["It's in PBEsol since we don't run r²SCAN's linear response on magnets."], "caution": "The crystal's structure or ground state is in some doubt; see the notes after the results.", "values": {"resistivity_300K_microohm_cm": null}, "structure": {"cell": {"a": 7.68, "c": 3.576}, "sites": [["Hf", "3f", 0.4014, 0, 0], ["Hf", "3g", 0.7626, 0, 0.5], ["Co", "1a", 0, 0, 0], ["Te", "2d", "1/3", "2/3", 0.5]], "relaxed_in": "r²SCAN", "starting_structure": "a calculated one from the Alexandria database"}, "ground_state": {"method": "r²SCAN", "program": "dft", "energy_above_hull_meV_per_atom": 6, "magnetic_order": "antiferromagnetic", "kind_of_order_is_decided_in_this_method": false}, "notes_on_the_results": {"notes": ["No value is given. PBEsol loses its moments, so the response would be of another state than the ground state's. Either state may be the real one.", "The remaining notes are on the crystal's structure and ground state.", "The magnetic order is undecided, since the lowest states are too close to rank with confidence. DFT often gives a metal weak moments that the real one lacks, so this one's may not be real."]}, "run_times": {"this_property": ["PBEsol single point, 2 runs (18 atoms): 67 s (32 k-points, spin-polarised) and 84 s (245 k-points) on 4 vCPUs (Intel Xeon).", "PBEsol single point (18 atoms, 245 k-points, spin-polarised): 36 s on 16 vCPUs (AMD EPYC).", "PBEsol relaxation (18 atoms, 135 k-points, 5 steps): 43 s on 16 vCPUs (Intel Xeon).", "Together these used 31 vCPU-minutes."]}}